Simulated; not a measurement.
{"formula": "CuMn2(PO4)2", "space_group": "P-1", "property": "electric field gradients and quadrupole couplings", "method": {"name": "r²SCAN+U (U = 1.7 eV on Mn)", "program": "dft", "known_error": "In our tests on 74 crystals, none a known magnet or with a U, 83 quadrupole couplings lay typically 10% from the measured ones, but small ones can be far off, and in four salts with nearly degenerate d orbitals Fe's Mössbauer splittings were mostly 1.6 to 3 times too large."}, "notes": ["The gradients are for atoms at rest. Vzz is the tensor's principal value of largest size. A coupling is the size of eQVzz/h, for the isotope's tabulated quadrupole moment Q (Stone, IAEA, INDC(NDS)-0833, 2021). A site's number counts its element's sites in the structure's order.", "The gradients are those of the magnetic state, whose order, uneven filling of the orbitals or slight distortion can give a site a gradient or an asymmetry that the structure's symmetry forbids. Where it makes a site's atoms differ, the largest is given. An NQR line leaves out the hyperfine field of that order, which would split it.", "The remaining notes are on the crystal's structure and ground state.", "r²SCAN+U can choose the wrong magnetic order, or give one to a crystal that really has none."], "caution": "Some of these results are doubtful; see the notes after them.", "structure": {"cell": {"a": 4.818, "b": 5.439, "c": 6.585, "alpha": 72.63, "beta": 86.68, "gamma": 69.2}, "sites": [["Cu", "1a", 0, 0, 0], ["Mn", "2i", 0.2891, 0.2633, 0.3064], ["P", "2i", 0.3663, 0.3369, 0.7805], ["O", "2i", 0.1721, 0.6328, 0.6696], ["O", "2i", 0.235, 0.2222, -0.0057], ["O", "2i", 0.3217, 0.6637, 0.1668], ["O", "2i", 0.3936, 0.1478, 0.6409]], "relaxed_in": "r²SCAN+U (U = 1.7 eV on Mn)", "starting_structure": "a calculated one from the Open Quantum Materials Database"}, "values": {"sites": {"Cu": {"Vzz_1e21_V_per_m2": -7.58, "asymmetry": 0.05, "Vzz_axis": "at 84° to its shortest bond (to O)", "isotope": "63Cu", "quadrupole_coupling_size_MHz": 40.3, "highest_NQR_line_MHz": 20.2}, "Mn": {"Vzz_1e21_V_per_m2": 3.46, "asymmetry": 0.46, "isotope": "55Mn", "quadrupole_coupling_size_MHz": 27.6, "highest_NQR_line_MHz": 7.97}, "P": {"Vzz_1e21_V_per_m2": -1.87, "asymmetry": 0.48}, "O1": {"Vzz_1e21_V_per_m2": 7.95, "asymmetry": 0.53, "isotope": "17O", "quadrupole_coupling_size_MHz": 4.92, "highest_NQR_line_MHz": 1.41}, "O2": {"Vzz_1e21_V_per_m2": -9.54, "asymmetry": 0.91, "isotope": "17O", "quadrupole_coupling_size_MHz": 5.91, "highest_NQR_line_MHz": 1.59}, "O3": {"Vzz_1e21_V_per_m2": 8.22, "asymmetry": 0.99, "isotope": "17O", "quadrupole_coupling_size_MHz": 5.09, "highest_NQR_line_MHz": 1.35}, "O4": {"Vzz_1e21_V_per_m2": 8.83, "asymmetry": 0.38, "isotope": "17O", "quadrupole_coupling_size_MHz": 5.47, "highest_NQR_line_MHz": 1.6}}}, "ground_state": {"method": "r²SCAN+U", "program": "dft", "energy_above_hull_meV_per_atom": 0, "magnetic_order": "ferrimagnetic"}, "notes_on_the_results": {"notes": ["By Löwdin's projections, Cu's d orbitals hold 9.30 electrons, and dxy + dx²−y² − (dxz + dyz)/2 − dz² is −0.58, with z along the axis of Vzz. These counts move charge from anions to cations, so they compare only between sites with like neighbours, and to about 0.03 electron. A positive imbalance makes Vzz more positive, but uneven p orbitals, which aren't counted, often outweigh it.", "Where the asymmetry is near 1, Vzz's sign and axis say little.", "The remaining notes are on the crystal's structure and ground state.", "The crystal has moments on Cu, which has no U, and in our tests on such compounds the gap in r²SCAN+U was typically a third of HSE06's."]}, "run_times": {"this_property": ["r²SCAN+U single point with electric field gradients (13 atoms, 320 k-points, spin-polarised): 30 s on 16 vCPUs (AMD EPYC).", "r²SCAN+U single point (13 atoms, 320 k-points, spin-polarised): 41 s on 16 vCPUs (AMD EPYC).", "Together these used 19 vCPU-minutes."]}}